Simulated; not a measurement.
{"formula": "AgPdRhF6", "space_group": "P4_2nm", "property": "altermagnetism and spin splitting", "method": {"name": "r²SCAN", "program": "dft", "known_error": "Its classing of a given order agreed with a second analysis for all 137 antiferromagnets in our tests, so it is as sure as the calculated order and structure."}, "notes": ["These values belong to the calculated collinear order, which may well not be the real one, and another order would have others.", "In the calculated order, spins are opposed in half of the Pd–Pd pairs at 5.00 Å and in half at 6.19 Å. The real crystal's pattern can be another.", "The remaining notes are on the crystal's structure and ground state.", "r²SCAN can choose the wrong magnetic order, or give one to a crystal that really has none."], "caution": "The crystal's structure or ground state is in some doubt; see the notes after the results.", "values": {"is_altermagnet": false, "largest_spin_moment_within_a_sphere_μB": 1.35, "best_other_order_less_best_altermagnet_meV_per_magnetic_atom": -9.2}, "structure": {"cell": {"a": 5.005, "c": 10.162}, "sites": [["Ag", "2a", 0, 0, 0], ["Pd", "2a", 0, 0, 0.3292], ["Rh", "2a", 0, 0, 0.6656], ["F", "4c", 0.1763, 0.1763, 0.5123], ["F", "4c", 0.1914, 0.1914, 0.8109], ["F", "4c", 0.2184, 0.2184, 0.1719]], "relaxed_in": "r²SCAN", "starting_structure": "a calculated one from the Alexandria database"}, "ground_state": {"method": "r²SCAN", "program": "dft", "energy_above_hull_meV_per_atom": 41, "magnetic_order": "antiferromagnetic"}, "notes_on_the_results": {"notes": ["It isn't an altermagnet, since a translation takes one spin's atoms to the other's, which makes the two spins' bands the same at every k-point. Of the orders that were searched, the best altermagnet lies 9.2 meV per Pd higher. That compares the best order of each sort on the structure and k-points of the search's rougher runs, and so leaves out what each gains by relaxing.", "The remaining notes are on the crystal's structure and ground state.", "Without a U, the gap in r²SCAN of a compound with moments on an open d shell can be several times too narrow."]}}